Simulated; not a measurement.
{"property": "XPS core-level shifts at a defect", "host": "bixbyite In₂O₃", "formula": "In2O3", "space_group": "Ia-3", "defect": "N on a site of O next to Ti on a site of In", "symbol": "N_O–Ti_In(+2)", "charge": 2, "series": ["Core-level shifts of N in bixbyite In₂O₃", "Core-level shifts of Ti in bixbyite In₂O₃", "Core-level shifts of the host's atoms around a guest on a site of O next to Ti on a site of In in bixbyite In₂O₃"], "method": "Every value is calculated by DFT, and not measured, in the plane-wave PAW program VASP 6.6.1. The cell has 160 sites, on a lattice from r²SCAN in our DFT code, with one mean-value k-point, a cutoff of 410 eV and the PAW files In_d, N, O and Ti_sv. The start is the lowest state of this charge in an earlier search of many sites, shapes and spins, in r²SCAN and HSE06. Its relaxation is in the meta-GGA r²SCAN, as a closed shell. That state's bonds, charges and core levels are used to choose at most three atoms, within 5.5 Å of the defect. On that structure, r²SCAN, the screened hybrid HSE06 and the GGA PBEsol give each one's binding energy as the difference of two total energies (ΔSCF), without and with a whole core hole. Its electron leaves the cell, the valence electrons relax, and the atoms and the other core electrons are held. The hole has no spin, and there is no spin–orbit coupling. Such an energy holds a constant of the PAW file, so only its shift is given, from a reference in the same supercell. Our own code aligns each cell with the perfect one by its far atoms' core levels, and takes out the potential of a charged defect's images, as Kumagai and Oba's point charges (Phys. Rev. B 89, 195205) in the crystal's calculated static permittivity. Bader charges are from critic2, with the smooth valence density summed in the whole density's basins, so they can differ from all-electron ones. The warm-ups start from neutral atoms' density, which in a charged cell draws a harmless warning from VASP's mixer (BRMIX).", "definitions": "A positive shift is to a higher binding energy. It's that between two peaks of one sample, with one Fermi level, in the limit of few defects. A defect that moves the Fermi level also moves all the peaks together, which isn't counted. A charged defect's own potential is counted, with no screening by free carriers or by a nearby defect of the other sign. The initial-state part is from the Kohn–Sham core level in the ground state, and the screening part is the rest, which is negative where the electrons screen the hole better than at the reference. The final state is the one that an SCF with a closed shell reached, and there are no satellites, widths or intensities. Few atoms lie beside a dilute defect, so a shift doesn't show that its peak could be seen. A small v is a vacancy.", "lab_check": "This method missed its lab check, whose mark was a mean miss of 25%. On 36 shifts of a host's atom with one or two known bonds changed, r²SCAN's mean miss was 0.63 eV, or 56% of the measured shifts' mean size (59% in HSE06 and 52% in PBEsol). Of the 34 that were measured at 0.3 eV or more, it gave 33 the right sign and 1 almost no shift, but it gave the smaller shift of Si–H in silicon the wrong sign. All are lines of O, C, Si, Ge or As, so no metal's line was checked, and none was measured at a lone defect in a bulk crystal. They are of the same bond at a surface, at an interface or in a film, where its strain, screening and charge differ. Our shift was too large in 13 of the 14 where our defect was charged (mostly O–H), and too small in 15 of the 22 where it was neutral. On 6 shifts between two forms of a guest, mostly in heavily doped or implanted samples, r²SCAN's mean miss was 2.55 eV (89%), with every sign right. Most of that miss is from two shifts in SiO₂ between forms of opposite charge, which it made about 2.5 times too large.", "known_error": "In our tests in r²SCAN, a cell about twice as large moved 35 shifts at 16 charged defects by a mean 0.02 eV (1.5% of their mean size) and at most 0.08, and 12 shifts at 6 neutral ones by a mean 0.04 eV (6%) and at most 0.15, at a deep defect in silicon. A cutoff of 600 eV with harder PAW files for the light elements moved 20 shifts by a mean 0.01 eV (0.7%). Like atoms' core levels in the perfect cells differ by up to 0.04 eV, and mostly by under 0.01, so a shift of under 0.1 eV means little. Searching 61 defects again, with three times the random moves, found a lower state at 7 of their 183 stable charges (4%).", "lines": [{"line": "N 1s", "atom": "N1", "which": "the defect's own N", "neighbours_in_r²SCAN": "1 O at 1.51 Å, 1 Ti at 1.93 Å and 2 In at 2.36 Å", "Bader_charge_in_r²SCAN_e": -0.84, "against": "the line of N_O(-1) in the same crystal", "shift_eV": {"r²SCAN": 3.64, "HSE06": 3.69, "PBEsol": 3.36}, "agreement_between_methods": "The three methods agree on the sign. They span 0.33 eV, or 9% of their mean size.", "parts_in_r²SCAN_eV": {"initial_state": 3.3, "screening": 0.34}, "alignment_and_images_included_in_r²SCAN_eV": 0.82, "reference_sites_in_r²SCAN": [{"neighbours": "4 In at 2.09 to 2.16 Å", "Bader_charge_e": -1.5}]}, {"line": "Ti 2p", "atom": "Ti2", "which": "the defect's own Ti", "neighbours_in_r²SCAN": "1 N at 1.93 Å and 5 O at 1.98 to 2.06 Å", "Bader_charge_in_r²SCAN_e": 2.2, "against": "the line of Ti_In(+1) in the same crystal", "shift_eV": {"r²SCAN": -0.34, "HSE06": -0.44, "PBEsol": -0.3}, "agreement_between_methods": "The three methods agree on the sign. They span 0.14 eV, or 39% of their mean size.", "parts_in_r²SCAN_eV": {"initial_state": -0.34, "screening": 0.0}, "alignment_and_images_included_in_r²SCAN_eV": 0.29, "reference_sites_in_r²SCAN": [{"neighbours": "6 O at 1.94 to 2.16 Å", "Bader_charge_e": 2.31}]}, {"line": "O 1s", "atom": "O3", "which": "the O whose bonds the defect changes most, or one of several such, which is on or near a site of its own, 1.5 Å from the nearest part of the defect", "neighbours_in_r²SCAN": "1 N at 1.51 Å, 1 Ti at 1.99 Å and 2 In at 2.46 to 2.48 Å", "Bader_charge_in_r²SCAN_e": -0.89, "against": "the line of O in the perfect crystal", "shift_eV": {"r²SCAN": 2.55, "HSE06": 2.58, "PBEsol": 2.46}, "agreement_between_methods": "The three methods agree on the sign. They span 0.12 eV, or 5% of their mean size.", "parts_in_r²SCAN_eV": {"initial_state": 2.59, "screening": -0.04}, "alignment_and_images_included_in_r²SCAN_eV": 0.53, "reference_sites_in_r²SCAN": [{"neighbours": "4 In at 2.13 to 2.23 Å", "Bader_charge_e": -1.29}]}], "structure_in_r²SCAN": {"shape": "One N lies 0.69 Å from a 4-fold site of O, with 1 O at 1.51 Å, 1 Ti at 1.93 Å and 2 In at 2.36 Å. One Ti lies on a 6-fold site of In, with 1 N at 1.93 Å and 5 O at 1.98 to 2.06 Å. Those two atoms are 1.93 Å apart. Of the host's other atoms, these have drawn apart: In–O from 2.23 to 3.06 Å. The site of In that holds Ti is of kind 2 of 2, which has 6 O at 2.13 to 2.23 Å in the perfect crystal.", "largest_force_eV_per_Å": 0.03, "triplet_above_the_closed_shell_at_this_structure_and_k_point_eV": 2.06, "nearest_and_most_shifted_atoms": {"columns": "atom, x, y and z (Å from the defect's middle), Bader charge (e), and initial-state shift (eV; In 3d, N 1s, O 1s and Ti 2p) from its own site in the perfect crystal, or for one of the defect's own atoms from its reference", "rows": ["N1 -0.253 -0.265 0.890 -0.84 +3.30", "Ti2 0.253 0.265 -0.890 +2.20 -0.34", "O3 0.791 0.831 0.936 -0.89 +2.59", "O4 1.520 -1.155 -1.449 -1.27 +0.87", "O5 -0.946 1.757 -1.440 -1.27 +0.86", "O6 -1.109 -0.870 -1.797 -1.27 +1.14", "O7 1.680 1.471 -1.746 -1.28 +1.01", "In8 0.360 -2.168 2.147 +1.90 +0.66", "In9 -2.213 0.037 2.176 +1.90 +0.55", "O10 -1.028 -1.239 3.545 -1.27 +0.58", "In11 -1.964 -2.323 -0.432 +1.89 +0.92", "O12 -1.138 1.550 3.198 -1.27 +0.56", "O13 1.761 -0.890 3.203 -1.27 +0.56", "O14 -3.303 -1.227 0.740 -1.27 +0.87", "In15 0.300 -2.258 -2.931 +1.94 +0.80", "In16 -2.253 0.649 -2.924 +1.93 +0.73", "In17 2.548 2.930 -0.431 +1.89 +0.88", "O18 3.876 1.839 0.765 -1.27 +0.94", "O19 1.701 4.068 1.176 -1.27 +0.89"]}, "references": {"N_O(-1)": "One N lies on a 4-fold site of O, with 4 In at 2.09 to 2.16 Å.", "Ti_In(+1)": "One Ti lies on a 6-fold site of In, with 6 O at 1.94 to 2.16 Å. The site of In that holds Ti is of kind 2 of 2, which has 6 O at 2.13 to 2.23 Å in the perfect crystal."}, "primitive_cell_Å": ["5.0785 5.0785 5.0785", "5.0785 -5.0785 -5.0785", "-5.0785 5.0785 -5.0785"], "supercell_matrix": [[-1, 1, 0], [-1, -1, -2], [-1, -2, -1]], "nearest_image_Å": 14.4}, "run_times": ["r²SCAN relaxation in VASP, with core levels and a triplet's single point, 3 runs (160 atoms): 1,177 to 1,589 s each on 16 vCPUs (AMD EPYC).", "r²SCAN relaxation of the perfect cell in VASP, with core levels and Bader charges (160 atoms): 545 s on 16 vCPUs (AMD EPYC).", "r²SCAN single point in VASP, and its Bader charges in critic2, 4 runs (160 atoms): 711 to 965 s each on 16 vCPUs (AMD EPYC, Intel Xeon).", "r²SCAN single points without a core hole and with each, in VASP, from a semilocal warm-up, 4 runs (160 atoms): 1,473 to 2,908 s each on 16 vCPUs (AMD EPYC, Intel Xeon).", "HSE06 single point without a core hole, in VASP, from a semilocal warm-up, 4 runs (160 atoms): 1,427 to 2,934 s each on 16 vCPUs (AMD EPYC, Intel Xeon).", "HSE06 single point with a core hole, in VASP, from a semilocal warm-up, 6 runs (160 atoms): 2,764 to 18,640 s each on 16 vCPUs (AMD EPYC).", "PBEsol single points without a core hole and with each, in VASP, from a semilocal warm-up, 4 runs (160 atoms): 307 to 963 s each on 16 vCPUs (AMD EPYC).", "PBEsol single point without a core hole, in VASP, from a semilocal warm-up (160 atoms): 215 s on 16 vCPUs (AMD EPYC)."]}